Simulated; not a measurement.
{"formula": "Ti2Te3", "space_group": "C2/m", "property": "band gap", "method": {"name": "HSE06, without phonons or spin–orbit coupling", "program": "dft", "known_error": "In our tests HSE06 left no gap in two magnets that are measured to have one of about 1 eV or more."}, "notes": ["The calculation keeps the crystal's symmetry, so it could miss a gap that needs orbitals or charges to order, or atoms to pair.", "The remaining notes are on the crystal's structure and ground state.", "r²SCAN can give a metal moments that are too large, or that the real one lacks, and can choose the wrong order."], "caution": "Some of these results are doubtful; see the notes after them.", "structure": {"cell": {"a": 14.69, "b": 3.898, "c": 10.679, "beta": 122.88}, "sites": [["Ti", "4i", 0.1457, 0, 0.3588], ["Ti", "4i", 0.2518, 0, 0.1381], ["Te", "4i", 0.1019, 0, 0.8307], ["Te", "4i", 0.3641, 0, 0.4646], ["Te", "4i", 0.3797, 0, 0.8453]], "relaxed_in": "r²SCAN", "starting_structure": "a calculated one from the Alexandria database"}, "values": {"band_gap_eV": 0.0}, "ground_state": {"method": "r²SCAN", "program": "dft", "energy_above_hull_meV_per_atom": 24, "band_gap_eV": 0.0, "band_gap_with_spin_orbit_eV": 0.0, "magnetic_order": "ferromagnetic"}, "notes_on_the_results": {"notes": ["Neither spin has a gap at the Fermi level in HSE06.", "HSE06's state is the lower of two that were found with the d or f orbitals filled differently, by 3 meV per atom.", "The remaining notes are on the crystal's structure and ground state.", "Another structure of this formula, one built by analogy with a form of Ti₂Se₃, in space group P-31c, lies 18 meV per atom below the crystal."]}, "run_times": {"this_property": ["HSE06 single point with band energies (10 atoms, 81 k-points, bands at 15 k-points, spin-polarised): 2.0 min on 16 vCPUs (AMD EPYC).", "HSE06 single point with band energies (10 atoms, 81 k-points, bands at 15 k-points, spin-polarised): 2.9 min on 32 vCPUs (AMD EPYC).", "PBEsol+U single point, 6 runs (10 atoms, 16 k-points, spin-polarised): 10 to 19 s each on 4 vCPUs (AMD EPYC), summing to 76 s.", "PBEsol+U search for the lowest filling of the orbitals (10 atoms, 16 k-points, spin-polarised, light settings): 4.2 min on 4 vCPUs (AMD EPYC).", "Together these used 2.5 vCPU-hours."]}}